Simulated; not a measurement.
{"formula": "ErCr2Si2", "space_group": "I4/mmm", "property": "optical response and colour of a metal", "method": {"name": "r²SCAN", "program": "our DFT code", "known_error": "In our tests on 21 metals, its reflectance near 633 nm missed the measured one by 4 percentage points in the median, but by 19 to 28 in copper, TiN and AuAl₂, and in an earlier test by 38 in VN."}, "notes": ["The spectrum is that of independent particles, without local fields or spin–orbit coupling. The free electrons' damping isn't calculated, but taken as 0.1 eV. The transitions between bands are smeared by 0.1 eV, and their lifetimes, which would smooth peaks and dips, are left out.", "A reflectance is a flat surface's at normal incidence, and the colour is that of its mirror reflection in daylight. They and ε are means over polarisations. The film is free-standing and has that mean ε, and the sunlight is AM1.5G. The sphere is far smaller than the wavelength, and a value for a range is a mean over photon energy. The dip is the lowest clear local minimum from 390 to 750 nm, and its place is only rough.", "These are the figures of the magnetic order that is given, and can change much with that order. The plasma energy and colour can be far off if the moments are false. The 4f electrons of Er are held in the core, so every transition from or to them is missing.", "The lowest plasmon is taken as the first energy at which ε₁ rises through zero with an ε₂ under 2, or under 5 if that zero is sharp. The strongest peak of energy loss can lie far higher. Over 8 eV ε₁ often grazes zero, so the plasmon can be many eV wide, and another zero could have counted. Its energy hasn't been tested against measurement.", "The remaining notes are on the crystal's structure and ground state.", "Er is calculated as trivalent, with its 4f electrons held in the core, so their moment and levels are left out. Its PAW file is pslibrary's, regenerated with an added f projector that was set by agreement with VASP.", "r²SCAN can give a metal moments that are too large, or that the real one lacks, and can choose the wrong order.", "r²SCAN's large moments on Cr made several metals' volumes over 5% too large in our tests."], "structure": {"cell": {"a": 3.945, "c": 10.666}, "sites": [["Er", "2a", 0, 0, 0], ["Cr", "4d", 0, 0.5, 0.25], ["Si", "4e", 0, 0, 0.3892]], "relaxed_in": "r²SCAN", "starting_structure": "a calculated one from the Materials Project"}, "values": {"unscreened_plasma_energy_of_free_electrons_eV": 3.11, "least_unscreened_plasma_energy_over_polarisations_eV": 2.66, "polarisation_of_plasmon_and_onset": "across c", "lowest_plasmon_eV": 17.66, "interband_onset_eV": null, "reflectance_percent": {"450 nm": 40, "550 nm": 50, "633 nm": 55, "650 nm": 53}, "permittivity_at_633_nm": {"ε1": 11, "ε2": 28}, "dip_in_reflectance": {"wavelength_nm": 460, "reflectance_percent": 40}, "interband_ε2": {"0.5 eV": 8.1, "0.75 eV": 27, "1 eV": 24, "1.25 eV": 18, "1.5 eV": 12, "2 eV": 28, "3 eV": 19, "5 eV": 7.3}, "colour_CIELAB": {"L*": 77, "a*": 3, "b*": 10, "C*": 10}, "sunlight_absorbed_by_an_opaque_piece_percent": 51, "daylight_through_a_10_nm_film_percent": 24, "width_of_hyperbolic_range_eV": 0.0, "absorption_of_a_small_sphere_in_water_um2_per_um3": {"400 to 700 nm": 12, "700 to 1350 nm": 4.9}, "mean_interband_ε2_from_800_to_2500_nm": 20}, "ground_state": {"method": "r²SCAN", "program": "our DFT code", "energy_above_hull_meV_per_atom": 0, "magnetic_order_without_4f_moments": "antiferromagnetic"}, "notes_on_the_results": {"notes": ["The free electrons' plasma energy is 3.11 eV (3.3 across c and 2.7 along c). The plasmon is given for light polarised across c, where the crystal conducts best. That polarisation's ε₁ first rises through zero at 0.51 eV, but with an ε₂ of 17 that is too damped to count as a plasmon. The lowest zero that is sharp, or has little loss, is the plasmon at 17.66 eV.", "Up to 8 eV, the mean ε₂ of the transitions between bands has local peaks of 26 at 0.8 eV, 28 at 2.0 eV, 18 at 3.0 eV and 8.9 at 7.2 eV. For light polarised across c, the ε₂ of the transitions between bands is already over 1 at 0.3 eV, the lowest energy that is looked at, so no onset is given. A clear window, in which it stays under 1 just above the plasmon, is looked for only where the plasmon lies under 5 eV.", "At 633 nm, depending on the polarisation, it reflects 53% across c and 58% along c, a contrast of 4 points by the unrounded values.", "Between 0.5 and 5 eV, a small sphere of it in water absorbs with its most prominent peak at 2.60 eV, where its cross-section for each volume is 18 μm² per μm³ and ε is 2.0 + 11i for the polarisation that absorbs most. By 5 eV that cross-section has risen further, to 60. The sphere's plasmon needs ε₁ near −3.5 and a small ε₂.", "From 4.76 eV to 5.68 eV, ε₁ is negative for one polarisation and positive for another, and that is the widest of several such stretches. But to count as hyperbolic it has to be larger in size than ε₂ in both, and no such range is 0.05 eV wide. Within that stretch it comes nearest at 5.51 eV, where ε is 1.6 + 7.0i across c and −1.2 + 5.6i along c."]}, "run_times": {"this_property": ["Our DFT code, r²SCAN single point with independent-particle optics (5 atoms, 1,125 k-points, 41 empty bands, spin-polarised): 8.4 min on 4 vCPUs (AMD EPYC)."]}}